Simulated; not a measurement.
{"step": "CH2CHC* → CH2CC* + H*", "face": "Al₃Ti(110)", "about": "Part of a network of reactions for the thermal atomic layer deposition of Al3Ti on itself. The slab was cut from the crystal at rev-vdW-DF2's lattice (a = 3.833, c = 8.610 Å), and is 8.1 Å thick, with its lowest 57% of atoms held and Al outermost. In rev-vdW-DF2 it had the lowest surface energy of 23 endings of 9 low-index faces that aren't polar, each in its smallest cell, at chemical potentials midway between those of the film's equilibria with its two neighbouring solids. In rev-vdW-DF2's tests of this slab with Cl, CO and an adatom, a finer k-mesh than the energies' moved an energy of adsorption by up to 0.03 eV (1.9%), a wider cell (where the site was the same) by 0.007 eV (0.5%), and more held layers by 0.07 eV (4.5%), where the percentages are of those energies' mean size.", "method": "Plane-wave PAW DFT in our DFT code. rev-vdW-DF2 made the structures and vibrations, from starts that learned potentials proposed, and r²SCAN+rVV10, optB88-vdW and RPBE are single points on those structures. optB88-vdW is close kin to rev-vdW-DF2, so their agreement shows little, and RPBE has no dispersion, so it binds large fragments too weakly. A star marks what is adsorbed. Each fragment is alone in its cell on a clean face, where a film that grows is crowded and rough. Energies are electronic, with no zero-point energy unless they say so. The slab is Al66Ti18, with its lowest 48 atoms held, in a cell of 1.40 nm² by 25 Å, with a dipole correction. Its k-mesh is 2×2 shifted for structures and 3×3 shifted for energies, which are extrapolated from a Gaussian smearing of 0.2 eV. Each energy had a search for lower electronic states. rev-vdW-DF2's also tested for a magnet, and the other methods have spin only where it found one. Wavenumbers are with the slab held still, so by the reduced mass the stretch of a bond to one of its atoms is too low, by up to about half where that atom is much the lighter. Reactants and products are each at their lowest found, and apart, from runs that aren't among those timed here. Atoms count as bonded within 1.22 times the sum of their covalent radii plus 0.1 Å, and hollows of different stacking aren't told apart.", "search": "The learned potential PET-MAD began 18 scans and 40 guesses with the bonds half made, and refined the lowest, which it also tried at 24 other places. Another learned potential climbed from 32 copies of the lowest tops. DFT tried 4 of the lowest paths, and a lower one may exist. Moves between sites and conformers are taken to be faster than the step. One calculator jumped between all these structures, which is the likely cause of any warning on its trajectory's energy.", "known_errors": ["Against 15 barriers of small molecules on Ru, Rh, Ir and NiAl, derived from measurements (three are those of functionals that match molecular beams, one of them RPBE), the mean absolute error was 0.41 eV (46% of the mean size) in rev-vdW-DF2, 0.50 (55%) in r²SCAN+rVV10, 0.35 (39%) in optB88-vdW and 0.16 (18%) in RPBE. On average rev-vdW-DF2 put the 7 from the gas 0.56 eV (77%) too low, the 5 splittings on the surface 0.29 eV (31%) too low and the 3 recombinations 0.28 eV (22%) too high. In rev-vdW-DF2, 29 differences between them of over 0.2 eV (0.87 on average) were 58% off, and 86% had the right sign. So rev-vdW-DF2 missed our pass mark (0.2 eV and 25%, with differences under 50% off and 85% right in sign). RPBE met it. Trends between faces are barely tested. No measured case had a halogen, a precursor or a large ligand, or was on Mo or a silicide.", "A random 162 steps were searched again on PET-MAD alone, about three times as hard and from another seed. In rev-vdW-DF2 its top was over 0.1 eV lower (about 14% of a typical barrier) in 24, and that much higher in 11. Only 10 of the lower ones were converged saddles that lead to the products, and those were at most 0.5 eV lower.", "As a test of the program alone, VASP made r²SCAN+rVV10 single points on the same structures for 1099 steps of smaller fragments without spin. Its barriers differed from our DFT code's by a mean 0.004 eV (0.6% of their mean size), and by at most 0.03."], "outcome": "The top is a saddle that was converged on DFT's forces, with a negative curvature along its mode. DFT relaxations from its two sides gave the structures before and after it. Those could stop at 0.05 eV/Å, so either may be a shelf and no true minimum.", "top_above_the_reactants_eV": {"rev-vdW-DF2": 1.16, "r²SCAN+rVV10": 1.19, "optB88-vdW": 1.2, "RPBE": 1.23, "range": "0.07 eV, 6% of their mean size (0.04 eV without RPBE)"}, "reaction_energy_eV": {"rev-vdW-DF2": 0.5, "r²SCAN+rVV10": 0.5, "optB88-vdW": 0.54, "RPBE": 0.59, "range": "0.09 eV, 17% of their mean size (0.04 eV without RPBE)", "signs": "agree"}, "rates": {"about": "By transition-state theory, at kT/h over the highest in free energy of the top and the two sides, with no tunnelling, diffusion or count of equivalent paths. Where two fragments meet, a constant is per site, and is to be multiplied by both coverages. The adsorbate's atoms vibrate harmonically on a rigid slab, with imaginary modes and those under 50 cm⁻¹ raised to that, which understates the entropy of what is loosely bound.", "°C": [200, 300, 400], "forward": {"rev-vdW-DF2_zero_point_change_to_the_top_eV": -0.18, "rev-vdW-DF2_prefactor_over_the_top_at_300_°C_per_s": "1.7e+13", "log10_rate_constant_per_s": {"rev-vdW-DF2": [2.6, 4.6, 5.9], "r²SCAN+rVV10": [2.3, 4.3, 5.7], "optB88-vdW": [2.3, 4.3, 5.7], "RPBE": [1.9, 3.9, 5.4], "range": [0.7, 0.7, 0.5], "range_without_RPBE": [0.3, 0.3, 0.2]}}, "backward": {"rev-vdW-DF2_zero_point_change_to_the_top_eV": -0.02, "rev-vdW-DF2_prefactor_over_the_top_at_300_°C_per_s": "1.1e+13", "log10_rate_constant_per_s": {"rev-vdW-DF2": [6.1, 7.4, 8.3], "r²SCAN+rVV10": [5.8, 7.1, 8.0], "optB88-vdW": [6.2, 7.4, 8.3], "RPBE": [6.4, 7.6, 8.4], "range": [0.6, 0.5, 0.4], "range_without_RPBE": [0.4, 0.3, 0.3]}}}, "in_rev-vdW-DF2": {"apart": {"CH2CHC*": "C to 2 Al and 1 Ti; C to 1 Ti; C to 1 Al", "CH2CC*": "C to 2 Al and 1 Ti (×2); C to 1 Al", "H*": "H to 2 Al and 1 Ti"}, "along_the_path": {"before": {"eV_against_the_top_on_the_structures_mesh": -1.18, "parting_C2–H3_Å": 1.1, "bonded": "C to 2 Al and 1 Ti; C to 1 Ti; C to 1 Al"}, "top": {"eV_against_the_top_on_the_structures_mesh": 0.0, "parting_C2–H3_Å": 1.65, "bonded": "C to 2 Al and 1 Ti; C to 1 Ti; H to 1 Al and 1 Ti; C to 1 Al"}, "after": {"eV_against_the_top_on_the_structures_mesh": -0.34, "parting_C2–H3_Å": 2.28, "bonded": "C to 2 Al and 1 Ti; C to 1 Al and 1 Ti; H to 2 Al and 1 Ti"}}, "at_the_top": {"bonds_to_the_slab_Å": {"C1–Al(s)": [1.96, 2.01], "C1–Ti(s)": [2.44], "C2–Ti(s)": [2.37], "H3–Al(s)": [1.78], "H3–Ti(s)": [1.9], "C4–Al(s)": [2.16]}, "own_bonds_Å": {"C1–C2": 1.32, "C2–C4": 1.42, "C4–H5": 1.1, "C4–H6": 1.1}, "bader_charge_e": -2.59, "bader_charges_e": {"C1": -1.31, "C2": -0.32, "H3": -0.59, "C4": -0.44, "H5": 0.04, "H6": 0.03}, "work_function_eV": {"clean": 4.3, "with_it": 4.14}, "d_band_centre_of_the_bonded_atoms_when_clean_eV": 1.23, "largest_move_of_a_slab_atom_Å": 0.26, "wavenumbers_cm-1": "690i 133 219 261 296 353 451 488 515 857 903 998 1074 1303 1371 1626 2927 2999", "structure_Å": "C1 0.00 0.00 0.90; C2 -0.06 -1.29 1.18; H3 1.17 -1.93 0.31; C4 -0.60 -2.37 1.93; H5 -1.21 -2.11 2.80; H6 0.15 -3.14 2.19; Ti(s) 0.17 -1.29 -1.17; Al(s) 1.54 0.98 0.06; Al(s) -1.43 1.07 0.08; Al(s) 1.55 -3.62 -0.13; Al(s) -1.34 -3.39 0.17"}}, "run_times": ["a search for a fragment's poses with the learned potential PET-MAD (90 atoms): 491 s on 16 vCPUs (AMD EPYC).", "a search for a step's saddles with the learned potential PET-MAD (90 atoms): 1,296 s on 16 vCPUs (Intel Xeon).", "rev-vdW-DF2 search for a saddle and its ends in our DFT code, with the learned potential PET-MAD choosing the steps, 2 runs (90 atoms): 513 to 926 s each on 16 vCPUs (AMD EPYC, Intel Xeon).", "rev-vdW-DF2 relaxation of a slab in our DFT code (84 atoms): 22 s on 16 vCPUs (AMD EPYC).", "rev-vdW-DF2 single point on a slab in our DFT code, with a search for lower electronic states, 3 runs (84 to 90 atoms): 16 to 228 s each on 16 vCPUs (AMD EPYC).", "r²SCAN+rVV10 single point on a slab in our DFT code, with a search for lower electronic states, 2 runs (84 to 90 atoms): 87 to 100 s each on 16 vCPUs (AMD EPYC).", "optB88-vdW single point on a slab in our DFT code, with a search for lower electronic states, 2 runs (84 to 90 atoms): 23 to 57 s each on 16 vCPUs (AMD EPYC, Intel Xeon).", "RPBE single point on a slab in our DFT code, with a search for lower electronic states, 2 runs (84 to 90 atoms): 21 to 89 s each on 16 vCPUs (AMD EPYC, Intel Xeon).", "searches for saddles and their ends with a learned potential, and not DFT (90 atoms): 7 s on one shared H100.", "rev-vdW-DF2 force constants of an adsorbate by finite differences in our DFT code (90 atoms): 470 s on 16 vCPUs (AMD EPYC)."]}